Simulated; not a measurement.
{"material": "amorphous SiO₂/largely crystalline HfO₂ with an oxide layer of 50% Al and 50% Ra", "family": "dipole layers between amorphous silica and largely crystalline hafnia", "design": {"dopant": "Ra", "codopant": "Al", "share": 50}, "added_cations_1e14_per_cm2": {"Al": 3.63, "Ra": 3.63}, "method": "Learned potentials made this structure. NEP89 quenched the two films, and PET-MAD relaxed them, and then, with every mass set to 25 u, melted the middle of the stack at 5000 K, held it at 3200 K for 4.5 ps, cooled it to 1400 K in 9 ps and then to 100 K, and relaxed it. r²SCAN at 500 eV (PAW, Γ point, dipole correction) then relaxed it for up to 12 steps, towards 0.12 eV/Å. Atoms tagged 0 stayed where the potentials put them, and those tagged 2 moved as one body. The undoped stacks' and crystalline oxides' values were calculated beforehand in the DFT code, with the same PAW files. A threshold shift is the vacuum step of a blank, which is the same stack with a layer of HfO₂, less this stack's.", "check_against_measurements": "This method missed its check: for six elements, differences between mean shifts were 0.32 V off, where 0.25 was allowed and predicting no change gives 0.44. That supports a large change's direction, and not its size. The other quantities are unchecked. Measured with Al alone, in other stacks: +40 mV for each 10¹⁴/cm² (Suarez-Segovia et al., IEEE Electron Device Letters), and +0.12 V for 0.56 nm of its oxide (Zheng et al., IEEE Transactions on Electron Devices, 2022). No measured shift was compared for Ra.", "limits": "There is no silicon channel, gate metal or fixed charge, and the layer was put at the interface by hand. The potentials have no explicit long-range electrostatics. PET-MAD's energies favour large dipoles more than r²SCAN's do, so it probably exaggerates differences between layers. The slab's free faces can set its gap. The melt's height is fixed by an assumed volume for each oxide, which the added thickness mostly repeats.", "note": "This is one small glass. Its step scatters from glass to glass by 0.6 to 1.2 V, depending on the layer, so only the mean of many is a prediction. A state's shares are as the DFT code divides it among the atoms, and another division would give other shares.", "zero_of_the_shifts": "The blank only adds HfO₂ to HfO₂, which should shift nothing, yet its vacuum step lies 0.26 ± 0.05 V from that of the stack with no layer, for an unknown cause. So the zero of these shifts is unsure by about that much, and those from the blank were mostly more negative than the measured ones.", "threshold_shift_of_all_cells_V": {"mean": -0.494, "standard_error": 0.077, "cells": 127, "mean_from_the_stack_with_no_layer": -0.227}, "r2SCAN": {"vacuum_step_hafnia_less_silica_eV": -2.5, "slab_gap_eV": 3.514, "highest_filled_state_shares": {"O": 0.94, "Si": 0.03, "Hf": 0.0, "Ra": 0.02, "Al": 0.0}, "lowest_empty_state_shares": {"O": 0.46, "Si": 0.0, "Hf": 0.51, "Ra": 0.01, "Al": 0.01}, "threshold_shift_V": 0.874, "largest_force_left_eV_per_angstrom": 0.839, "dopants": {"Al": {"effective_coordination_number": 4.0, "oxygen_bond_angstrom": 1.768, "share_of_its_oxygens_on_Si": 0.38, "share_of_its_oxygens_on_Hf": 0.62}, "Ra": {"effective_coordination_number": 5.87, "oxygen_bond_angstrom": 2.804, "share_of_its_oxygens_on_Si": 0.59, "share_of_its_oxygens_on_Hf": 0.41}}, "Si_O_Si_bridges": 43, "oxygens_on_one_Si": 10, "O_O_bonds": 0}, "structure_from_the_learned_potentials": {"cell_angstrom": [10.5, 10.5, 29.0], "elements": "O Si O O O O O O O O O O O Si Si Si O O Si Si O O O O Si Si O Si Si O Si O Si O O O O Si O Si Si O O O Si O O O O O Si O O O O O O O Si O Si O Si O O Si Si Si Si O O O O Hf O O O Hf O O O Hf O O Hf O O Hf Hf O O Hf O O O O Hf O O O O Hf Hf O Hf O Hf Hf O Hf O O O Hf O O Hf O O Hf O O O Hf Hf O Hf O O O O Hf Hf O O Hf O O O O O Hf O O Ra O Al O O O Ra Al Al O O O Ra Al Ra O O O", "tags": "100110001110111100110010000011100110110001111101011010011110000111001100121121222111221122211111122121222221211212221121221121112212211221112221111111111111111111", "positions_angstrom": [[8.03, 9.39, 12.008], [8.002, 7.991, 5.921], [7.133, 3.147, 7.292], [7.907, 6.533, 9.363], [1.271, 6.372, 10.741], [8.863, 3.274, 5.384], [6.727, 7.056, 5.534], [1.797, 2.548, 8.371], [9.412, 7.136, 11.861], [4.602, 4.313, 12.599], [0.73, 6.102, 13.435], [3.029, 1.208, 6.457], [0.268, 9.303, 11.865], [6.835, 10.217, 12.705], [10.148, 3.058, 12.02], [5.839, 6.753, 14.206], [7.755, 9.486, 5.259], [6.931, 1.698, 5.035], [4.567, 4.251, 11.001], [4.19, 8.45, 12.309], [6.109, 5.636, 7.667], [7.339, 0.576, 7.395], [0.623, 4.436, 9.295], [2.779, 5.827, 8.272], [5.842, 5.8, 6.08], [6.678, 1.872, 8.162], [9.803, 2.257, 7.84], [6.895, 0.259, 5.836], [4.782, 9.136, 9.429], [4.197, 2.993, 16.633], [0.154, 6.062, 11.934], [10.271, 7.116, 8.052], [10.006, 3.238, 6.521], [4.758, 7.071, 12.992], [4.827, 2.648, 10.659], [5.298, 10.439, 5.839], [5.621, 5.281, 10.227], [5.879, 1.438, 10.61], [10.113, 4.796, 6.967], [2.876, 5.554, 6.673], [8.895, 7.682, 8.71], [7.103, 1.981, 9.688], [9.008, 2.52, 13.02], [5.503, 10.458, 10.068], [9.36, 8.678, 11.405], [10.35, 2.307, 10.53], [8.03, 8.326, 7.505], [3.062, 4.538, 10.481], [1.516, 6.285, 6.088], [5.377, 9.504, 12.693], [1.604, 9.765, 12.623], [4.183, 9.732, 8.004], [6.532, 1.188, 12.067], [0.881, 2.665, 5.872], [4.234, 6.1, 5.949], [9.259, 8.794, 9.803], [7.103, 5.836, 13.868], [3.91, 8.55, 10.7], [1.935, 5.335, 9.637], [3.01, 3.944, 6.479], [10.464, 6.344, 6.628], [6.355, 4.455, 5.264], [4.367, 0.51, 7.042], [9.901, 4.634, 11.724], [2.422, 0.466, 11.898], [6.297, 6.303, 9.132], [2.219, 2.569, 6.791], [7.271, 3.165, 5.679], [0.34, 2.836, 9.07], [5.673, 7.821, 9.104], [9.401, 7.14, 5.622], [5.075, 1.674, 7.945], [9.507, 7.735, 18.448], [9.219, 10.165, 23.537], [7.363, 6.694, 17.286], [3.967, 10.087, 20.162], [5.719, 8.702, 22.144], [9.124, 6.18, 19.875], [2.219, 0.925, 21.957], [2.22, 3.45, 22.146], [7.47, 0.959, 23.913], [7.572, 8.53, 18.185], [0.152, 4.985, 19.373], [5.763, 9.476, 18.468], [7.468, 7.583, 22.434], [3.967, 6.21, 23.905], [7.886, 10.081, 19.603], [3.981, 3.397, 18.596], [2.22, 10.167, 23.538], [3.97, 9.017, 23.965], [9.217, 0.919, 21.954], [5.934, 0.525, 19.854], [7.528, 2.014, 20.307], [7.651, 4.816, 19.646], [4.016, 4.857, 20.123], [0.47, 10.103, 19.435], [7.357, 3.242, 18.309], [3.969, 0.959, 23.909], [2.219, 8.7, 22.146], [6.228, 8.111, 14.989], [5.72, 6.176, 21.952], [2.258, 6.018, 19.799], [3.969, 2.334, 22.438], [9.219, 3.445, 22.149], [5.719, 4.919, 23.534], [7.466, 3.769, 23.964], [3.968, 7.586, 22.435], [0.643, 3.419, 18.163], [7.468, 9.017, 23.96], [3.899, 8.7, 18.678], [3.83, 2.143, 20.24], [0.47, 3.766, 23.964], [2.378, 4.672, 18.252], [5.72, 10.168, 23.537], [9.221, 8.696, 22.146], [0.466, 6.207, 23.914], [9.331, 0.969, 19.876], [3.929, 7.356, 20.331], [9.222, 6.169, 21.953], [2.309, 0.794, 19.739], [2.213, 6.174, 21.955], [3.97, 3.769, 23.963], [0.49, 7.295, 20.41], [3.562, 1.184, 16.316], [0.469, 7.58, 22.439], [2.046, 7.651, 18.491], [5.672, 5.98, 19.831], [2.232, 2.093, 18.116], [0.47, 9.016, 23.965], [7.468, 6.21, 23.905], [5.759, 1.95, 18.474], [2.219, 4.918, 23.537], [7.468, 2.332, 22.439], [4.936, 6.993, 18.125], [9.283, 2.276, 18.307], [0.47, 2.331, 22.438], [5.719, 3.451, 22.143], [3.001, 1.913, 14.574], [7.344, 7.35, 20.194], [5.136, 0.199, 15.881], [5.722, 0.925, 21.956], [9.219, 4.917, 23.537], [0.467, 0.957, 23.909], [0.598, 2.086, 20.257], [6.439, 3.209, 14.006], [1.092, 0.105, 13.956], [6.529, 9.738, 15.507], [7.902, 9.653, 16.635], [7.666, 3.628, 16.452], [5.662, 4.619, 18.143], [9.609, 1.305, 15.259], [0.529, 8.407, 19.031], [2.029, 1.533, 13.215], [0.294, 3.728, 16.322], [1.082, 2.925, 12.838], [2.711, 8.616, 12.992], [9.24, 5.892, 15.343], [5.79, 5.985, 16.947], [2.689, 4.77, 14.405], [5.03, 5.868, 15.391], [2.906, 10.239, 17.808], [7.314, 0.103, 14.192]]}, "structure_after_r2SCAN": {"cell_angstrom": [10.5, 10.5, 29.0], "elements": "O Si O O O O O O O O O O O Si Si Si O O Si Si O O O O Si Si O Si Si O Si O Si O O O O Si O Si Si O O O Si O O O O O Si O O O O O O O Si O Si O Si O O Si Si Si Si O O O O Hf O O O Hf O O O Hf O O Hf O O Hf Hf O O Hf O O O O Hf O O O O Hf Hf O Hf O Hf Hf O Hf O O O Hf O O Hf O O Hf O O O Hf Hf O Hf O O O O Hf Hf O O Hf O O O O O Hf O O Ra O Al O O O Ra Al Al O O O Ra Al Ra O O O", "tags": "100110001110111100110010000011100110110001111101011010011110000111001100121121222111221122211111122121222221211212221121221121112212211221112221111111111111111111", "positions_angstrom": [[8.161, 9.575, 12.084], [8.002, 7.991, 5.921], [7.133, 3.147, 7.292], [7.904, 6.552, 9.375], [1.307, 6.482, 10.62], [8.863, 3.274, 5.384], [6.727, 7.056, 5.534], [1.797, 2.548, 8.371], [9.567, 7.304, 11.901], [4.701, 4.329, 12.53], [0.988, 6.296, 13.323], [3.029, 1.208, 6.457], [0.372, 9.506, 11.728], [6.879, 10.351, 12.695], [10.301, 3.164, 12.01], [6.058, 6.82, 14.063], [7.755, 9.486, 5.259], [6.931, 1.698, 5.035], [4.573, 4.258, 10.955], [4.23, 8.536, 12.314], [6.109, 5.636, 7.667], [7.339, 0.576, 7.395], [0.635, 4.461, 9.268], [2.779, 5.827, 8.272], [5.842, 5.8, 6.08], [6.678, 1.872, 8.162], [9.803, 2.257, 7.84], [6.895, 0.259, 5.836], [4.805, 9.152, 9.417], [4.984, 3.082, 16.447], [0.296, 6.207, 11.893], [10.271, 7.116, 8.052], [10.006, 3.238, 6.521], [4.772, 7.183, 13.073], [4.793, 2.663, 10.559], [5.298, 10.439, 5.839], [5.62, 5.295, 10.194], [5.857, 1.467, 10.568], [10.113, 4.796, 6.967], [2.876, 5.554, 6.673], [8.895, 7.682, 8.71], [7.103, 2.014, 9.682], [9.12, 2.6, 12.928], [5.581, 10.451, 10.042], [9.447, 8.825, 11.396], [10.459, 2.361, 10.55], [8.03, 8.326, 7.505], [3.052, 4.572, 10.492], [1.516, 6.285, 6.088], [5.49, 9.514, 12.675], [1.683, 9.942, 12.567], [4.183, 9.732, 8.004], [6.476, 1.292, 12.049], [0.881, 2.665, 5.872], [4.234, 6.1, 5.949], [9.235, 8.819, 9.804], [7.355, 6.104, 13.537], [3.947, 8.602, 10.712], [1.944, 5.357, 9.616], [3.01, 3.944, 6.479], [10.464, 6.344, 6.628], [6.355, 4.455, 5.264], [4.367, 0.51, 7.042], [10.071, 4.754, 11.739], [2.582, 0.629, 11.917], [6.303, 6.311, 9.119], [2.219, 2.569, 6.791], [7.271, 3.165, 5.679], [0.354, 2.858, 9.061], [5.666, 7.821, 9.092], [9.401, 7.14, 5.622], [5.075, 1.674, 7.945], [10.301, 8.201, 18.244], [10.01, 10.681, 23.367], [7.705, 7.255, 17.454], [4.677, 10.681, 19.843], [6.509, 9.217, 21.974], [9.967, 6.666, 19.719], [3.01, 1.44, 21.787], [3.01, 3.965, 21.976], [8.26, 1.474, 23.743], [8.398, 9.029, 18.147], [1.04, 5.506, 19.321], [6.539, 9.669, 18.67], [8.259, 8.099, 22.264], [4.758, 6.725, 23.735], [8.663, 10.673, 19.366], [4.768, 3.859, 18.384], [3.01, 10.682, 23.368], [4.761, 9.533, 23.795], [10.008, 1.434, 21.784], [6.681, 0.975, 19.707], [8.282, 2.556, 20.165], [8.525, 5.336, 19.342], [4.88, 5.384, 19.914], [1.123, 10.608, 19.435], [8.092, 3.739, 18.108], [4.76, 1.475, 23.739], [3.01, 9.215, 21.976], [6.538, 8.036, 15.125], [6.51, 6.691, 21.782], [3.14, 6.55, 19.576], [4.759, 2.85, 22.268], [10.009, 3.96, 21.979], [6.51, 5.434, 23.364], [8.256, 4.284, 23.794], [4.758, 8.101, 22.265], [1.39, 4.004, 18.036], [8.258, 9.533, 23.79], [4.579, 9.271, 18.328], [4.542, 2.701, 20.058], [1.261, 4.282, 23.794], [3.196, 5.135, 18.073], [6.51, 10.683, 23.367], [10.011, 9.212, 21.976], [1.257, 6.723, 23.744], [10.084, 1.539, 19.718], [4.743, 7.92, 20.151], [10.013, 6.684, 21.783], [2.99, 1.32, 19.597], [3.004, 6.689, 21.785], [4.76, 4.284, 23.793], [1.274, 7.852, 20.259], [3.96, 1.458, 16.294], [1.259, 8.095, 22.269], [2.764, 8.16, 18.317], [6.433, 6.618, 19.51], [2.928, 2.578, 17.916], [1.26, 9.531, 23.795], [8.259, 6.726, 23.735], [6.56, 2.353, 18.304], [3.009, 5.433, 23.367], [8.258, 2.847, 22.269], [5.217, 7.351, 17.877], [10.057, 2.811, 18.147], [1.26, 2.847, 22.268], [6.509, 3.967, 21.973], [3.147, 1.996, 14.634], [8.21, 7.852, 20.088], [5.222, -0.217, 16.278], [6.512, 1.441, 21.786], [10.01, 5.432, 23.367], [1.257, 1.472, 23.739], [1.355, 2.64, 20.124], [6.723, 3.477, 13.909], [1.16, 0.259, 13.901], [6.754, 9.747, 15.542], [8.24, 9.949, 16.425], [8.345, 3.892, 16.222], [6.396, 5.092, 17.888], [9.746, 1.602, 15.261], [1.29, 8.948, 18.873], [2.164, 1.661, 13.254], [0.919, 4.528, 16.304], [1.199, 3.039, 12.886], [2.763, 8.775, 12.982], [9.553, 6.249, 15.107], [6.243, 6.583, 16.694], [2.922, 4.999, 14.43], [5.451, 5.871, 15.292], [3.192, 10.671, 17.779], [7.172, 0.298, 14.212]]}, "run_times": ["melt and quench of 2 cells with the learned potential PET-MAD, 64 runs (162 atoms): 1,942 to 4,843 s each on 4 vCPUs (AMD EPYC, Intel Xeon).", "r²SCAN relaxation, 128 runs (162 atoms): 213 to 3,487 s each on 16 vCPUs (AMD EPYC, Intel Xeon).", "HSE06 single point, 4 runs (162 atoms): 489 to 642 s each on 16 vCPUs (AMD EPYC)."]}